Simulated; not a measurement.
{"formula": "LiBeN2H5F4", "space_group": "Pna2_1", "property": "self-trapping of a carrier as a small polaron", "of": {"carrier": "electron"}, "method": {"name": "r²SCAN supercell at one k-point, searched from several distortions in PBEsol, with the carrier's self-interaction avoided by taking its energy from an orbital of the distorted, neutral cell and its forces from a run with a twentieth of it, and corrected for the cell's size", "program": "VASP 6.6.1, with our DFT code for the permittivities, and pydefect 0.10.1 for the correction", "known_error": "In 34 cases in oxides and halides, of which only three were free holes, it agreed with measurement on whether a carrier traps itself."}, "notes": ["The remaining notes are on the crystal's structure and ground state.", "The gap in r²SCAN is typically 20 to 30% too narrow, by our tests."], "caution": "Some of these results are doubtful; see the notes after them.", "structure": {"cell": {"a": 9.789, "b": 8.807, "c": 5.046}, "sites": [["Li", "4a", 0.1817, 0.0635, 0], ["Be", "4a", 0.158, 0.8712, 0.4995], ["N", "4a", 0.0222, 0.5868, 0.9861], ["N", "4a", 0.0562, 0.275, 0.4916], ["H", "4a", 0.0099, 0.5397, 0.8009], ["H", "4a", 0.0265, 0.1986, 0.349], ["H", "4a", 0.0463, 0.2265, 0.6766], ["H", "4a", 0.122, 0.6174, 0.0039], ["H", "4a", 0.1575, 0.3009, 0.4593], ["F", "4a", -0.0025, 0.8587, 0.4821], ["F", "4a", 0.195, 0.8868, 0.8003], ["F", "4a", 0.2029, 0.015, 0.3496], ["F", "4a", 0.2215, 0.7274, 0.3803]], "relaxed_in": "r²SCAN", "starting_structure": "a measured one from the Crystallography Open Database"}, "values": {"trapping_energy_eV": null}, "ground_state": {"method": "r²SCAN", "program": "our DFT code", "energy_above_hull_meV_per_atom": 107, "magnetic_order": "none"}, "notes_on_the_results": {"notes": ["The supercell has 104 atoms, and its images lie 10.1 Å apart. In that cell, at one mean-value k-point, away from Γ, VASP relaxed two starting distortions with PBEsol, and then with r²SCAN the lowest that stayed localised. In r²SCAN, at that k-point, the undistorted cell's lowest empty orbital is 45% on N, 28% on F, 13% on H, 8% on Li and 6% on Be, counting only what lies within spheres about the atoms, which would miss much of it if it is s-like. The electron's level is the energy of the lowest empty orbital of the distorted, neutral cell.", "Self-trapping energy: not settled, since from one starting structure its level reached the other band edge, which a semilocal gap puts too near, and the method can't follow it there.", "In the lowest localised structure that was reached in r²SCAN, by a relaxation that didn't finish, the electron gains 3.39 eV over a free one at the conduction-band bottom, and its level lies 7.07 eV below that edge. That energy includes anything that the crystal would gain by the same distortion without the electron. These numbers, and the structure below, are only for information and may be wrong.", "The carrier is shared by two N that were already bonded, and hold 57% and 35% of its orbital. Their bond lengthens from 1.44 to 2.20 Å. The first N's 2 bonds to H, of 1.03 Å, shorten by 0.01 Å.", "These energies already include pydefect's correction for the cell's small size, mostly for the ions' polarisation beyond it. It lowers the electron's energy by 0.61 eV and deepens its level by 1.24 eV, but those parts depend on the supercell. The correction uses a high-frequency permittivity of 2.0, and a static permittivity of 4.6 to 6.0 by axis."]}, "run_times": {"this_property": ["Our DFT code, r²SCAN single point (52 atoms, 24 k-points): 36 s on 4 vCPUs (Intel Xeon).", "Our DFT code, r²SCAN single point (52 atoms, 90 k-points): 9 s on 16 vCPUs (AMD EPYC).", "Our DFT code, r²SCAN DFPT Γ-point phonons, permittivity and Born charges with their ground state (52 atoms, 24 k-points, further k-points of its own for the field's response): 70 s on 16 vCPUs (AMD EPYC).", "pydefect, finite-size charge corrections, 2 runs: 2 s each on 4 vCPUs (AMD EPYC)."]}}